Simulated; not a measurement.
{"formula": "NaCaMgFeSi4O12", "space_group": "C2", "property": "magnetic ordering temperature, exchange couplings and magnons", "method": {"name": "r²SCAN+U (U = 2.5 eV on Fe) fit to collinear orders' energies, with a classical Monte Carlo", "program": "The DFT code and UppASD 6.0.2", "known_error": "On oxides and fluorides with a U it was mostly too low, and came within a quarter of the measured ordering temperature for 7 of 9 in our first test but only 1 of 11 in a second, where it gave 0.1 to 2 times the measured one, and it was far too high for a ferromagnetic iodide."}, "notes": ["The couplings are from the energies of collinear orders, with the relaxed crystal held. 10 runs were made, in cells of up to 40 atoms. The k-meshes have 24 to 30 points.", "The magnons are from linear spin-wave theory without anisotropy.", "The Curie–Weiss temperature is much rougher than an ordering temperature, and can have the wrong sign where couplings compete.", "A coupling's neighbours are the number of such pairs that an atom of its first site has, on average.", "With the same couplings, quantum spins S would have mean-field and Curie–Weiss temperatures (S + 1)/S times as large as these classical ones.", "With a U the couplings and magnons may still be too strong. Classical spins order too low, which can hide that in the temperature.", "The remaining notes are on the crystal's structure and ground state.", "In our tests on oxides, the gap in r²SCAN with a U missed measured ones by 0.5 eV on average, and was about as often too wide as too narrow.", "r²SCAN+U can choose the wrong magnetic order, or give one to a crystal that really has none."], "values": {"neel_temperature_K": 10, "mean_field_temperature_K": 17, "curie_weiss_temperature_K": -16, "model_keeps_the_order": true, "magnon_bandwidth_meV": 1.9, "fastest_magnon_speed_km_per_s": 1.3, "slowest_magnon_speed_km_per_s": 0.29, "mean_spins_with_what_they_induce_μB": {"Fe": 5.0}, "chief_couplings": [{"pair": "Fe–Fe", "distance_Å": 5.28, "neighbours": 2, "spins": "parallel", "J_meV": 0.1}, {"pair": "Fe–Fe", "distance_Å": 6.57, "neighbours": 4, "spins": "opposed", "J_meV": -1.06}, {"pair": "Fe–Fe", "distance_Å": 7.5, "neighbours": 4, "spins": "opposed", "J_meV": -0.01}]}, "structure": {"cell": {"a": 9.717, "b": 8.857, "c": 5.277, "beta": 106.75}, "sites": [["Na", "2a", 0, -0.0003, 0], ["Ca", "2b", 0, 0.601, 0.5], ["Mg", "2a", 0, 0.3911, 0], ["Fe", "2b", 0, 0.1984, 0.5], ["Si", "4c", 0.2112, 0.8909, 0.515], ["Si", "4c", 0.2117, 0.7075, 0.0199], ["O", "4c", 0.115, 0.2169, 0.882], ["O", "4c", 0.1152, 0.3836, 0.3974], ["O", "4c", 0.1382, 0.548, 0.9336], ["O", "4c", 0.1408, 0.0541, 0.4404], ["O", "4c", 0.1465, 0.7832, 0.2491], ["O", "4c", 0.1509, 0.8117, 0.7453]], "relaxed_in": "r²SCAN+U (U = 2.5 eV on Fe)", "starting_structure": "a calculated one from the Materials Project"}, "ground_state": {"method": "r²SCAN+U", "program": "dft", "energy_above_hull_meV_per_atom": 0, "magnetic_order": "antiferromagnetic"}, "notes_on_the_results": {"notes": ["They are fitted to E = −Σ J e·e over pairs of unit vectors, so a positive J favours parallel spins. There are 4 couplings, out to 8.9 Å, which take in those of longer bonds. Of the couplings, 1 is too small to tell from none, and taken as none. The fit misses the energies by 0.00 meV per spin, where those energies span 4.4 meV per spin.", "All of one atom's couplings add up to: Fe +4.44 meV. In such a sum each counts as positive where it favours this order. In the model, parallel spins lie 4.2 meV per spin above this order, with the structure held.", "In the model this order is stable against every small turn, so no spiral, canting or other order lies lower."]}, "run_times": {"this_property": ["r²SCAN+U single point, 10 runs (40 atoms, spin-polarised): from 9 s (30 k-points) to 52 s (24 k-points) on 16 vCPUs, summing to 4.3 min.", "UppASD, classical Heisenberg Monte Carlo temperature scan with the model's ground state and spin waves (2 spins and 10 couplings per cell, supercells of some thousands of spins): 14 s on 16 vCPUs (Intel Xeon).", "Together these used 73 vCPU-minutes."]}}